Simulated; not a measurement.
{"formula": "Co2TiAl", "space_group": "Fm-3m", "property": "relaxed structure and ground state", "method": {"name": "PBEsol", "program": "VASP 6.6.1", "in_general": "The crystal is relaxed with density functional theory in VASP, a plane-wave PAW code, using PBEsol, a GGA functional, with spin. DFT starts from a learned potential's guess (PET-MAD or PET-OMat) where that lies near the starting structure, and from the starting structure too where the guess goes far. A few collinear magnetic orders are tried wherever a moment survives, and the relaxation keeps the starting symmetry unless such an order lowers it. All this is at 0 K, for perfectly ordered crystals, without zero-point energy, spin–orbit coupling, a Hubbard U or long-range dispersion forces. VASP gives the energies, forces and stresses, and our own optimiser moves the atoms and the cell, with the stress corrected for the finite cutoff."}, "values": {"volume_Å3_per_atom": 11.96, "density_g_per_cm3": 6.69, "formation_energy_eV_per_atom": -0.636, "band_gap_eV": 0.0, "magnetic_order": "ferromagnetic", "net_spin_moment_μB_per_formula_unit": 0.98, "largest_atomic_spin_moment_μB": 0.57}, "structure": {"cell": {"a": 5.763}, "sites": [["Co", "8c", 0.25, 0.25, 0.25], ["Ti", "4a", 0, 0, 0], ["Al", "4b", 0.5, 0.5, 0.5]], "relaxed_in": "PBEsol", "starting_structure": "a calculated one from the Materials Project", "before_relaxation": {"space_group": "Fm-3m", "cell": {"a": 5.799}, "sites": [["Co", "8c", 0.25, 0.25, 0.25], ["Ti", "4a", 0, 0, 0], ["Al", "4b", 0.5, 0.5, 0.5]]}}, "notes_on_the_results": {"notes": ["Relaxed Co₂TiAl: space group Fm-3m, 4 atoms in the primitive cell, 11.96 Å³ per atom, 6.69 g/cm³", "Neighbours: Co has 4 Ti at 2.50 Å, 4 Al at 2.50 Å and 6 Co at 2.88 Å. Ti has 8 Co at 2.50 Å and 6 Al at 2.88 Å. Al has 8 Co at 2.50 Å and 6 Ti at 2.88 Å.", "Formation energy: −0.636 eV per atom, from ferromagnetic hcp Co (space group P6_3/mmc), ω-Ti (space group P6/mmm; PBEsol puts this form 14 meV per atom lower than hcp Ti) and fcc Al (space group Fm-3m).", "Magnetism: ferromagnetic, with a net moment of 0.98 μB per formula unit (μ₀M = 0.238 T). The moments within atomic spheres, whose radii are about 0.4 of each atom's shortest bond and so grow with it, are Co 0.57, Ti −0.08 μB.", "This is the lowest state found from eight collinear starts. On the structure relaxed from parallel spins, rougher runs with fewer k-points give the states these energies in meV per Co, by the share of Co–Co pairs that are opposed: parallel, 0; 1/3 at 2.88 Å, +9.9; 1/6 at 2.88 Å, +12.2; 2/3 at 2.88 Å (0.2 μB on Co), +21. With each relaxed and with the full k-points, the best other state lies 9.6 meV per Co higher. The list leaves out the state without moments, which lies at +23.", "Band gap (PBEsol): none, so it is a metal. The density of states at the Fermi level, averaged over about 0.1 eV, is 0.42 per eV per atom. Its spin polarisation is 71%, in favour of the majority spin. It is on the verge of being a half-metal, and isn't counted as one: the minority spin has a gap of 0.32 eV, with the Fermi level within 0.05 eV of its upper edge."]}, "run_times": {"this_calculation": ["VASP, PBEsol single point, 9 runs: from 10 s (4 atoms, 8×8×8 k-mesh, light settings) to 3.3 min (8 atoms, 1,372 k-points, spin-polarised) on 16 vCPUs, summing to 8.0 min.", "VASP, PBEsol single point (16 atoms, 128 k-points, spin-polarised, light settings): 2.8 min on 32 vCPUs (AMD EPYC).", "The learned potential PET-OMat, finite-difference Hessian to precondition DFT's relaxation, 3 runs: from 8 s (8 atoms) to 12 s (4 atoms) on 4 vCPUs (Intel Xeon), summing to 29 s.", "VASP, PBEsol relaxation, 4 runs (spin-polarised, 3 steps): from 68 s (4 atoms, 432 k-points) to 8.9 min (8 atoms, 1,372 k-points) on 16 vCPUs, summing to 14 min.", "VASP, PBEsol single point with band energies (4 atoms, 14×14×14 k-mesh, bands at 109 k-points, spin-polarised): 77 s on 16 vCPUs (AMD EPYC).", "Together these used 7.8 vCPU-hours."]}}